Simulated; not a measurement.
{"title": "Hydrogen abstraction by a radical, on α-cristobalite SiO₂(101) with 4.9 single silanols per nm²: first SiHCl₃ binds at O–H and loses Cl as HCl; and in this step the radical O takes a hydrogen from the grafted group's central atom", "sort": "hydrogen abstraction by a radical", "process": "Steps of this sort occur in a plasma's half-cycle of atomic layer deposition. These molecules and this surface are one of many combinations that were calculated for comparison, and need not be a working process.", "equation": "O–SiHCl₂* + O → O–SiCl₂* + OH", "notation": "A star marks what is bound to the surface. The atoms before a grafted atom count the surface's hydrogens that its ligands have taken, and it may be bonded to more.", "surface": "α-cristobalite SiO₂(101) with 4.9 single silanols per nm², carrying the product of O–H* + SiHCl₃ → O–SiHCl₂* + HCl. Its Si atom is bonded to one O of the face's own", "molecules": ["SiHCl₃, trichlorosilane (TCS)", "O, oxygen atom"], "series": [{"series": "on α-cristobalite SiO₂(101) with 4.9 single silanols per nm²: first a precursor of Si binds at O–H and loses Cl as HCl; and in this step the radical O takes a hydrogen from the grafted group's central atom", "what_changes": "the rest of the precursor", "here": "SiHCl₃"}, {"series": "on α-cristobalite SiO₂(101) with 4.9 single silanols per nm²: first SiHCl₃ binds at O–H and loses Cl as HCl; and in this step the radical R takes a hydrogen from the grafted group's central atom", "what_changes": "the radical R", "here": "O"}], "method": {"slab": "The slab was cut from the bulk crystal, with two sheets of tetrahedra. Its lowest layers are held at the bulk's places, and their cut bonds are capped with H. Its top was annealed with the learned potential PET-MAD-S 1.6, and r²SCAN+rVV10 then chose among several forms. The cell has r²SCAN+rVV10's own lattice constants. For this record DFT relaxed all but the 40 held atoms of the slab's 115 (Si₃₃H₁₆O₆₄Cl₂), in a periodic cell of 12.86 by 12.86 Å at 99° (1.63 nm²) that is 25 Å high. Any DFT that went into making the slab beforehand, as for its lattice constants, was done in our DFT code, another plane-wave PAW code.", "dft": "Plane-wave PAW DFT in VASP 6.6.1, with a cutoff of 500 eV, the Γ point alone, Gaussian smearing of 0.01 eV and a dipole correction. Each gas is one molecule in a box, at the same cutoff. The PAW datasets are VASP's Cl_h, H_GW, O_GW_new and Si, whose projectors are applied in real space on slabs. Structures were converged on r²SCAN+rVV10's own forces, to 0.03 eV/Å unless a doubt says otherwise, by our optimiser, in which a learned potential only chooses the next point. Each energy is then a single point from a fresh start, with its total moment held at a whole number. Where a closed shell on a slab had orbitals that polarise easily, or a narrow gap, a start with opposed moments was tried too, and a triplet if that won, if the gap was narrow or, in r²SCAN+rVV10, if one atom had filled and empty levels close together. A molecule with a small gap was tried at other total moments. Other methods began from r²SCAN+rVV10's moments, and on a slab kept an open shell's total. The lowest state is given, and that search can miss a lower one. The values in HSE06-D3(BJ), rev-vdW-DF2 and RPBE are such single points on r²SCAN+rVV10's structures, and not those methods' own minima or saddles. RPBE has no dispersion term, so can put a state that dispersion binds, as it does a large adsorbed molecule, far too high. Short launches in RPBE start each run, seed its spins, and print the charges of r²SCAN+rVV10's orbitals, which they then hold still. Their energies and forces, of which VASP can warn, aren't used.", "search": "The radical was set down by rule at the most open site, and the path was sought in DFT from there. A wider search, with a learned potential, gave no path that DFT followed without other bonds changing. Another path, or another reaction altogether, may exist.", "zero_point_terms": "They are harmonic, from the vibrations of 6 atoms at and around the reacting bonds, with all the others held. Each is for r²SCAN+rVV10's own states, and needn't suit a method whose value is between others. DFT's are from central differences of 0.03 Å, which soften the turning of an X–H, so that a free H₂'s or HF's reads up to about 200i cm⁻¹. "}, "known_errors": ["This sort of step hasn't been checked against measurements. Where 17 of our saddles' energies from the gas were set against experiments, mostly for small molecules on silicon and metals, r²SCAN+rVV10 was off by 0.38 eV on average (70% of their mean size), and too low in 16. On the same structures the error was 0.30 eV (55%) in rev-vdW-DF2, 0.28 eV (51%) in RPBE. These checks, and any counts of repeated searches, are from calculations in our DFT code, another code. On our DFT code's structures for 81 cases, VASP's barriers and energies differed from that code's by a mean 0.016 eV in r²SCAN+rVV10 (1.4% of their mean size), by 0.009 eV or less in HSE06-D3(BJ) and RPBE (under 1%), and by 0.031 eV in rev-vdW-DF2 (3%). In the 38 quickest of 64 cases that were repeated whole, r²SCAN+rVV10's values differed by a median 0.013 eV (1%). But three of those searches ended with another path or site, and had values up to fourfold, or 1.5 eV, apart.", "In our DFT code, a finer k-mesh moved barriers and reaction energies by under 0.01 eV on average (under 1%), and by 0.17 eV at most.", "Energies are electronic ones, extrapolated to no smearing, with no zero-point, thermal or entropy terms and no spin–orbit coupling. They hold for this slab and coverage, and the slab's size wasn't varied for this case."], "doubts": ["Some of these results are doubtful; see the notes after them."], "reacting_bonds": {"where_the_product's_search_began": "from a SiH bonded to two Cl and one O", "bonds_to_form": ["O116–H113"], "bonds_to_break": ["Si112–H113"]}, "outcome": "No path for this step was found, so the barrier is unknown. One search ended thus: “The search hadn't ended after 163 DFT calculations.” The surface after the step is the product that the potential put first, relaxed by DFT. The lowest product found is another.", "values": [{"quantity": "barrier", "definition": "No path was found.", "eV": null}, {"quantity": "reaction energy, with further reactions", "definition": "The energy of the products apart less that of the reactants apart. It's negative where the step releases energy. It isn't that of the equation as written, since other bonds have changed too (in the surface after the step, O97–H101 parted).", "eV": {"r²SCAN+rVV10": -0.69, "HSE06-D3(BJ)": -0.57, "rev-vdW-DF2": -0.59, "RPBE": -0.33}}, {"quantity": "reaction energy to the lowest product found", "definition": "The same equation's energy, to the lowest product of a separate search over sites and conformers, which was built by rule and relaxed by DFT. No path to that product was calculated. This case's series take this value. Its route or site, before it relaxed: from a SiH bonded to two Cl and one O. In it Si112 is bonded to O105, Cl115 and Cl114.", "eV": {"r²SCAN+rVV10": -0.64, "HSE06-D3(BJ)": -0.55, "rev-vdW-DF2": -0.73, "RPBE": -0.74}, "agreement": "The slab's 3 methods with dispersion agree on the sign, and span 0.18 eV, or 28% of r²SCAN+rVV10's value. RPBE, without dispersion, has the same sign as r²SCAN+rVV10."}], "notes": ["HSE06-D3(BJ)'s exact exchange is on VASP's coarser grid (PRECFOCK = Fast). "], "states": {"about": "All of these are r²SCAN+rVV10's, unless a key names another method. An atom's number is its place in the cell, and a bonded neighbour is any atom within about 1.3 times the sum of the covalent radii, which at a saddle can be a mere contact. Stiff vibrations are the harmonic ones above 1300 cm⁻¹, of the atoms around the reacting bonds alone. An atom's moment is that within its Voronoi cell. A slab's gap and edges are those of the whole thin slab at its k-points, surface states and underside included, so they aren't the material's own. Where a molecule has no bound empty level, its LUMO is a state of its box. The dipole is the whole cell's, and is positive where its positive end is on top. Bader's charges are from VASP's smooth valence density, in basins that critic2 found, and in tests lay up to 0.23 e from those of our DFT code (about 6% of Si's, and 10% of H's). ", "in_order": [{"state": "the surface before the step", "is": "a minimum", "lengths_Å": {"Si112–H113": 1.46}, "stiff_vibrations_per_cm": [2312], "bonded_neighbours_Å": {"Si112": "H113 1.46, O105 1.60, Cl115 2.04, Cl114 2.05", "H113": "Si112 1.46"}, "bader_charges_e": {"Si112": 2.92, "H113": -0.61}, "gap_eV": {"r²SCAN+rVV10": 6.71, "HSE06-D3(BJ)": 7.79}, "band_edges_from_the_vacuum_eV": {"r²SCAN+rVV10": {"highest_filled": -8.08, "lowest_empty": -1.37}, "HSE06-D3(BJ)": {"highest_filled": -9.0, "lowest_empty": -1.21}}, "dipole_e_Å": 0.06}, {"state": "the arriving gas", "is": "an atom of O", "bonded_neighbours_Å": {"O116": "none"}, "bader_charges_e": {"O116": 0.0}, "moments_muB": {"molecule": 2.0, "O116": 2.0}}, {"state": "the surface after the step", "is": "a minimum", "bonded_neighbours_Å": {"Si112": "O97 1.61, O105 1.62, Cl114 2.01, Cl115 2.05"}, "bader_charges_e": {"Si112": 3.1}, "moments_muB": {"cell": 1.0, "H101": 0.96}, "gap_eV": {"r²SCAN+rVV10": 5.0, "HSE06-D3(BJ)": 6.86}, "band_edges_from_the_vacuum_eV": {"r²SCAN+rVV10": {"highest_filled": -7.96, "lowest_empty": -2.96}, "HSE06-D3(BJ)": {"highest_filled": -8.65, "lowest_empty": -1.78}}, "dipole_e_Å": -0.18, "other_bonds_since_the_reactants": "O97–Si112 formed, and O97–H101 parted"}, {"state": "the leaving gas", "is": "a molecule of HO", "lengths_Å": {"O116–H113": 0.97}, "stiff_vibrations_per_cm": [3695], "bonded_neighbours_Å": {"H113": "O116 0.97", "O116": "H113 0.97"}, "bader_charges_e": {"H113": 0.61, "O116": -0.61}, "moments_muB": {"molecule": 1.0, "O116": 0.95}, "homo_lumo_gap_eV": {"r²SCAN+rVV10": 2.33, "HSE06-D3(BJ)": 4.09}}]}, "structures": {"about": "Positions in Å of the reacting groups and the atoms that hold them, with the vacuum along +z. The slab is periodic in its plane, so two bonded atoms may be printed a cell apart. The minima and saddles are r²SCAN+rVV10's.", "the surface before the step": "O97 5.12 8.05 13.89; O105 4.92 11.62 14.21; Si112 4.46 11.71 15.74; H113 5.61 11.67 16.65; Cl114 3.44 13.46 16.06; Cl115 3.24 10.14 16.19", "the surface after the step": "O97 4.97 8.46 13.69; O105 4.87 11.17 14.04; Si112 4.86 9.70 14.71; Cl114 6.33 9.60 16.07; Cl115 3.08 9.49 15.70"}, "notes_on_the_results": {"doubts": ["On the surface after the step, a further molecule has come loose.", "By the surface after the step, O97–H101 parted too. The equation doesn't show that, and the energies include it."]}, "run_times": ["search for the lowest product with the learned potential PET-MAD and D3(BJ), 2 runs (116 to 117 atoms): 518 to 586 s each on 16 vCPUs (AMD EPYC).", "first guesses at the step's saddles with the learned potential PET-MAD and D3(BJ) (117 atoms): 794 s on 16 vCPUs (AMD EPYC).", "relaxations with a learned potential, and not DFT (115 atoms): 37 s on one shared H100.", "checks of the proposed structures with the learned potential PET-MAD and D3(BJ) (117 atoms): 44 s on 8 vCPUs (AMD EPYC).", "r²SCAN+rVV10 relaxation in VASP, with the learned potential PET-MAD choosing the steps, 11 runs (112 to 115 atoms): 247 to 4,420 s each on 32 vCPUs (AMD EPYC, Intel Xeon).", "r²SCAN+rVV10 single point in VASP, after a rough start in RPBE, 11 runs (112 to 115 atoms): 206 to 830 s each on 32 vCPUs (AMD EPYC, Intel Xeon).", "r²SCAN+rVV10 relaxation of a molecule in VASP, with the learned potential PET-MAD choosing the steps, 3 runs (1 to 5 atoms): 120 to 229 s each on 8 vCPUs (AMD EPYC).", "r²SCAN+rVV10 single point of a molecule in VASP, after a rough start in RPBE, 3 runs (1 to 5 atoms): 113 to 421 s each on 8 vCPUs (AMD EPYC).", "r²SCAN+rVV10 search for saddles and their ends in VASP, with the learned potential PET-MAD choosing the steps (116 atoms): 86,574 s on 32 vCPUs (AMD EPYC).", "rev-vdW-DF2 single point in VASP, after a rough start in RPBE, 6 runs (114 to 115 atoms): 162 to 395 s each on 16 vCPUs (AMD EPYC, Intel Xeon).", "RPBE single point in VASP, after a rough start in RPBE, 6 runs (114 to 115 atoms): 116 to 344 s each on 16 vCPUs (AMD EPYC, Intel Xeon).", "HSE06-D3(BJ) single point in VASP, after a rough start in RPBE, 6 runs (114 to 115 atoms): 312 to 940 s each on 32 vCPUs (AMD EPYC, Intel Xeon).", "rev-vdW-DF2 single point of a molecule in VASP, after a rough start in RPBE, 2 runs (1 to 2 atoms): 205 to 206 s each on 8 vCPUs (AMD EPYC).", "RPBE single point of a molecule in VASP, after a rough start in RPBE, 2 runs (1 to 2 atoms): 88 to 118 s each on 8 vCPUs (AMD EPYC).", "HSE06-D3(BJ) single point of a molecule in VASP, after a rough start in RPBE, 2 runs (1 to 2 atoms): 83 to 144 s each on 8 vCPUs (AMD EPYC).", "r²SCAN+rVV10 force constants by finite differences in VASP, 4 runs (114 to 115 atoms): 2,110 to 5,011 s each on 32 vCPUs (AMD EPYC, Intel Xeon).", "r²SCAN+rVV10 force constants by finite differences in VASP, 2 runs (1 to 2 atoms): 680 to 1,277 s each on 8 vCPUs (AMD EPYC).", "search for the step's paths with the learned potential PET-MAD and D3(BJ) (116 atoms): 2,931 s on 16 vCPUs (AMD EPYC)."]}